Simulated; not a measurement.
{"formula": "Ni6GaAs", "space_group": "P4/mmm", "property": "electric field gradients and quadrupole couplings", "method": {"name": "r²SCAN", "program": "our DFT code", "known_error": "In our tests on 74 crystals, none a known magnet or with a U, 83 quadrupole couplings lay typically 10% from the measured ones, but small ones can be far off, and in four salts with nearly degenerate d orbitals Fe's Mössbauer splittings were mostly 1.6 to 3 times too large."}, "notes": ["The gradients are for atoms at rest. Vzz is the tensor's principal value of largest size. A coupling is the size of eQVzz/h, for the isotope's tabulated quadrupole moment Q (Stone, IAEA, INDC(NDS)-0833, 2021). A site's number counts its element's sites in the structure's order.", "The gradients are those of the magnetic state, whose order, uneven filling of the orbitals or slight distortion can give a site a gradient or an asymmetry that the structure's symmetry forbids. Where it makes a site's atoms differ, the largest is given. An NQR line leaves out the hyperfine field of that order, which would split it."], "caution": "Some of these results are doubtful; see the notes after them.", "values": {"sites": {"Ni1": {"Vzz_1e21_V_per_m2": 5.11, "asymmetry": 0.82, "isotope": "61Ni", "quadrupole_coupling_size_MHz": 20.0, "highest_NQR_line_MHz": 11.1}, "Ni2": {"Vzz_1e21_V_per_m2": -4.64, "asymmetry": 0.03, "isotope": "61Ni", "quadrupole_coupling_size_MHz": 18.2, "highest_NQR_line_MHz": 9.1}, "Ga": {"Vzz_1e21_V_per_m2": 0.06, "asymmetry": 0.0, "isotope": "69Ga", "quadrupole_coupling_size_MHz": 0.249, "highest_NQR_line_MHz": 0.125}, "As": {"Vzz_1e21_V_per_m2": -0.97, "asymmetry": 0.0, "Vzz_axis": "along c", "isotope": "75As", "quadrupole_coupling_size_MHz": 7.28, "highest_NQR_line_MHz": 3.64}}}, "structure": {"cell": {"a": 5.009, "c": 3.531}, "sites": [["Ni", "2e", 0, 0.5, 0.5], ["Ni", "4j", 0.2499, 0.2499, 0], ["Ga", "1b", 0, 0, 0.5], ["As", "1d", 0.5, 0.5, 0.5]], "relaxed_in": "r²SCAN", "starting_structure": "a calculated one from the Alexandria database"}, "ground_state": {"method": "r²SCAN", "program": "our DFT code", "energy_above_hull_meV_per_atom": 27, "magnetic_order": "ferromagnetic", "kind_of_order_is_decided_in_this_method": false}, "notes_on_the_results": {"notes": ["By Löwdin's projections, As's p orbital along the axis of Vzz holds 1.24 electrons, and the two across it 1.22 each on average. These counts move charge from anions to cations, so they compare only between sites with like neighbours, and to about 0.03 electron. In our tests an imbalance of under 0.2 electron followed the gradient poorly.", "The gradient at Ni1 and Ni2 is less sure than the known error says. In our repeats of gradients over 0.3 × 10²¹ V/m² that passed our other checks, our DFT code's and VASP's sizes differed by over a quarter at 17 of 48 sites of Ni and 12 of 44 of Ir, against 4% of all others.", "At Ni1, Ni2 and Ga, a coarser mesh of k-points may change the gradient by up to a quarter, or by 0.04 × 10²¹ V/m² where it is small.", "Where the asymmetry is near 1, Vzz's sign and axis say little.", "The remaining notes are on the crystal's structure and ground state.", "The magnetic order is undecided, since the lowest states are too close to rank with confidence. DFT often gives a metal weak moments that the real one lacks, so this one's may not be real."]}, "run_times": {"this_property": ["Our DFT code, r²SCAN single point with electric field gradients, 2 runs (8 atoms, spin-polarised): 58 s (2,106 k-points) and 99 s (4,096 k-points) on 16 vCPUs (AMD EPYC).", "Our DFT code, r²SCAN single point (8 atoms, 980 k-points, spin-polarised): 2.1 min on 4 vCPUs (AMD EPYC).", "Together these used 50 vCPU-minutes."]}}